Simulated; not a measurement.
{"material": "amorphous Si₀.₉Ba₀.₁O₁.₉ on InAlAs₂", "family": "amorphous insulators on silicon, germanium and other cubic channels", "design": {"channel": "InAlAs2", "host": "Si", "guest": "Ba", "share": 0.1, "nitrogen": 0}, "what": "one periodic stack of amorphous Si₀.₉Ba₀.₁O₁.₉ and InAlAs₂(001), with two interfaces", "formula": "Al24Ba5In24As40O113Si48", "method": "A stack is periodic, with two abrupt interfaces on InAlAs₂(001), and has no native oxide, interlayer, hydrogen or fixed charge. Both of the channel's faces end in Al and In. The insulator has just enough extra anions to take the electrons of the faces' cut bonds. The channel is an unstrained, ordered cell of eight atoms, and not a random alloy. The insulator was melted and quenched between the faces by the learned potential PET-MAD, with every mass set to 25 u, under restraints that keep the channel whole, its back bonds free of anions, the anions apart and the film unpolarised. Then r²SCAN relaxed it for up to about eight steps at one k-point, with the channel's inner planes held, and lined up the two sides by the potentials at their atoms. The insulator's edges are medians over 6 cells of the glass alone, which PET-MAD quenched and r²SCAN relaxed. They are from PBE0 with 1/ε∞ of exact exchange, in one snapshot of PET-MAD's zero-point and 300 K vibrations. The channel's edges are HSE06's at r²SCAN's lattice, with the valence edge raised as spin–orbit coupling raises r²SCAN's. The code is our DFT code, but for the channel's lattice and spin–orbit shift and the glass's ε∞, which are VASP's.", "check_against_measurements": {"summary": "This method failed its check, against internal photoemission from one group on 12 channels and photoemission from seven groups on silicon. Between channels, a change in the insulator's conduction edge over the channel's valence edge was 0.68 eV off (root mean square), where 0.5 was allowed and predicting no change gives 0.70. A change of insulator was 0.69 eV off for electrons, against 0.64, and 0.87 for holes, against 0.92. Without silica, both were about twice as far off as predicting no change. Against internal photoemission, the conduction edges of insulators other than silica lay 0.5 eV too low on silicon, on average, and 0.5 eV too high on germanium. Barriers for holes were 0.7 eV too high on average, and Al₂O₃'s and HfO₂'s on silicon 0.9 to 2.3 eV too high. Nine of the alloy channels weren't compared, SiGe among them. The channel's gap, which the barrier for electrons subtracts, is unchecked, as are the density, the permittivity and the bonds.", "properties": {}}, "caveats": ["The potential feels no long-range field, and it sets where the ions near the interface end up, and so the interface's dipole. Melting eight pairs again in r²SCAN moved their mean barriers by up to 0.7 eV, and the standard errors leave that out.", "A stack has a gap if r²SCAN gives it over 0.3 eV at its one k-point. The others are averaged in, and the mean is unsound if they are the majority.", "By our own rule, a cell is partly crystallised if its cations' strongest Bragg peak is over half a perfect crystal's. Glassy ones have 0.15 to 0.4 of it, and some lie between.", "The hybrid's gaps of these glasses can miss those of real films by about 2 eV either way. Silica's is 9.9 eV against a measured 8.9 (Afanas'ev and Stesmans, 2000)."], "this_stack": {"electron_barrier_ev": 3.614, "hole_barrier_ev": 3.303, "r2scan_gap_at_one_k_point_ev": 1.264}, "mean_of_all_stacks": {"electron_barrier_ev": 3.029, "hole_barrier_ev": 3.888, "percent_with_a_gap": 100.0}, "partly_crystallised": false, "strongest_bragg_peak_of_the_cations": 0.157, "mean_atom_of_the_channel_faces": {"bonds_to_insulator_anions": 1.75, "bonds_to_insulator_cations": 0.0, "bonds_along_the_face": 0.0, "share_with_under_four_bonds": 0.438}, "largest_force_left_ev_angstrom": 0.031, "quench_ps": 13.8, "structure_from_learned_potential": {"lattice_angstrom": [[11.771, 0.0, 0.0], [0.0, 11.771, 0.0], [0.0, 0.0, 34.431]], "sites_fractional": [["Al", 0.0603, 0.9842, 0.4377], ["In", 0.2179, 0.238, 0.4296], ["Al", 0.0208, 0.5193, 0.4443], ["In", 0.2455, 0.7308, 0.4242], ["Al", 0.5163, 0.0341, 0.4241], ["In", 0.732, 0.215, 0.416], ["Al", 0.4874, 0.47, 0.4256], ["In", 0.74, 0.7464, 0.4177], ["As", 0.1024, 0.3869, 0.3895], ["As", 0.3817, 0.1448, 0.3851], ["As", 0.1293, 0.8731, 0.3819], ["As", 0.391, 0.6141, 0.3838], ["As", 0.6197, 0.374, 0.3816], ["As", 0.9068, 0.1108, 0.3896], ["As", 0.6088, 0.8845, 0.381], ["As", 0.8997, 0.6298, 0.3847], ["Al", 0.9998, 0.2515, 0.3446], ["In", 0.2593, 0.0085, 0.3421], ["Al", 0.0028, 0.756, 0.341], ["In", 0.2454, 0.4943, 0.3427], ["Al", 0.4997, 0.2527, 0.3405], ["In", 0.7599, 0.0053, 0.3423], ["Al", 0.4984, 0.7479, 0.3412], ["In", 0.7578, 0.5081, 0.3421], ["As", 0.1142, 0.125, 0.2991], ["As", 0.3858, 0.375, 0.2991], ["As", 0.1142, 0.625, 0.2991], ["As", 0.3858, 0.875, 0.2991], ["As", 0.6142, 0.125, 0.2991], ["As", 0.8858, 0.375, 0.2991], ["As", 0.6142, 0.625, 0.2991], ["As", 0.8858, 0.875, 0.2991], ["Al", 0.0, 0.0, 0.2564], ["In", 0.25, 0.25, 0.2564], ["Al", 0.0, 0.5, 0.2564], ["In", 0.25, 0.75, 0.2564], ["Al", 0.5, 0.0, 0.2564], ["In", 0.75, 0.25, 0.2564], ["Al", 0.5, 0.5, 0.2564], ["In", 0.75, 0.75, 0.2564], ["As", 0.1142, 0.375, 0.2137], ["As", 0.3858, 0.125, 0.2137], ["As", 0.1142, 0.875, 0.2137], ["As", 0.3858, 0.625, 0.2137], ["As", 0.6142, 0.375, 0.2137], ["As", 0.8858, 0.125, 0.2137], ["As", 0.6142, 0.875, 0.2137], ["As", 0.8858, 0.625, 0.2137], ["Al", 0.0, 0.25, 0.1709], ["In", 0.25, 0.0, 0.1709], ["Al", 0.0, 0.75, 0.1709], ["In", 0.25, 0.5, 0.1709], ["Al", 0.5, 0.25, 0.1709], ["In", 0.75, 0.0, 0.1709], ["Al", 0.5, 0.75, 0.1709], ["In", 0.75, 0.5, 0.1709], ["As", 0.1142, 0.125, 0.1282], ["As", 0.3858, 0.375, 0.1282], ["As", 0.1142, 0.625, 0.1282], ["As", 0.3858, 0.875, 0.1282], ["As", 0.6142, 0.125, 0.1282], ["As", 0.8858, 0.375, 0.1282], ["As", 0.6142, 0.625, 0.1282], ["As", 0.8858, 0.875, 0.1282], ["Al", 0.9975, 0.0023, 0.088], ["In", 0.2445, 0.2578, 0.0853], ["Al", 0.9981, 0.5013, 0.087], ["In", 0.2604, 0.7431, 0.0855], ["Al", 0.4866, 0.014, 0.087], ["In", 0.7434, 0.2536, 0.0855], ["Al", 0.5008, 0.4955, 0.0819], ["In", 0.7534, 0.7438, 0.0874], ["As", 0.1074, 0.3865, 0.0397], ["As", 0.3796, 0.1407, 0.0422], ["As", 0.116, 0.8747, 0.0515], ["As", 0.3891, 0.6279, 0.0349], ["As", 0.6027, 0.3577, 0.0388], ["As", 0.8815, 0.1243, 0.0458], ["As", 0.6138, 0.8838, 0.0544], ["As", 0.8789, 0.6112, 0.0451], ["Al", 0.9911, 0.2456, 0.0032], ["In", 0.2328, 0.0102, 0.0074], ["Al", 0.9853, 0.765, 0.0124], ["In", 0.2099, 0.5407, 0.9943], ["Al", 0.5006, 0.2302, 0.9797], ["In", 0.7677, 0.9632, 0.009], ["Al", 0.5377, 0.7643, 0.0042], ["In", 0.7645, 0.4585, 0.0022], ["O", 0.0745, 0.9512, 0.6388], ["Si", 0.8538, 0.972, 0.7923], ["O", 0.4803, 0.5444, 0.9194], ["O", 0.7105, 0.4644, 0.8405], ["Si", 0.9905, 0.7024, 0.9335], ["O", 0.6713, 0.5446, 0.6631], ["Si", 0.0315, 0.1544, 0.5488], ["O", 0.6331, 0.2151, 0.9568], ["O", 0.1334, 0.1015, 0.4502], ["O", 0.2197, 0.5632, 0.619], ["O", 0.3837, 0.3902, 0.4493], ["O", 0.4985, 0.8941, 0.6609], ["Si", 0.7807, 0.7222, 0.7647], ["Si", 0.4732, 0.1865, 0.5426], ["O", 0.7983, 0.3306, 0.8973], ["O", 0.4988, 0.8649, 0.5197], ["O", 0.4648, 0.8665, 0.9782], ["O", 0.4683, 0.2901, 0.5119], ["Si", 0.6814, 0.1117, 0.9315], ["Si", 0.6773, 0.5813, 0.7083], ["O", 0.8219, 0.3894, 0.6523], ["Si", 0.195, 0.9126, 0.6212], ["Ba", 0.7784, 0.1633, 0.7003], ["Si", 0.7697, 0.4061, 0.5573], ["Si", 0.3506, 0.5727, 0.6324], ["Ba", 0.1014, 0.7557, 0.8184], ["Si", 0.4946, 0.9762, 0.9528], ["Ba", 0.3771, 0.3017, 0.7943], ["O", 0.7246, 0.707, 0.7213], ["O", 0.3452, 0.1341, 0.5438], ["O", 0.3475, 0.5274, 0.7486], ["O", 0.6269, 0.1085, 0.4421], ["Si", 0.6959, 0.3495, 0.8662], ["Si", 0.0784, 0.3658, 0.7268], ["O", 0.1877, 0.8079, 0.5917], ["O", 0.1038, 0.0379, 0.9105], ["Si", 0.3215, 0.4405, 0.711], ["Si", 0.0424, 0.7491, 0.4867], ["O", 0.7359, 0.5261, 0.9493], ["O", 0.2471, 0.3243, 0.5017], ["Si", 0.3736, 0.8198, 0.7594], ["O", 0.3251, 0.0939, 0.8036], ["O", 0.5443, 0.6273, 0.5313], ["O", 0.8628, 0.3184, 0.5769], ["O", 0.7245, 0.6661, 0.4829], ["O", 0.87, 0.0591, 0.7572], ["O", 0.0481, 0.8152, 0.9138], ["O", 0.323, 0.7691, 0.4759], ["Si", 0.4218, 0.5892, 0.5504], ["O", 0.0198, 0.8736, 0.4684], ["Si", 0.9492, 0.4406, 0.6594], ["O", 0.4464, 0.9614, 0.9096], ["Si", 0.7262, 0.6619, 0.9466], ["O", 0.6133, 0.3225, 0.6476], ["Si", 0.9701, 0.0291, 0.6225], ["O", 0.7072, 0.6511, 0.7968], ["O", 0.3852, 0.7027, 0.6433], ["O", 0.4502, 0.9344, 0.7672], ["O", 0.8945, 0.9484, 0.5931], ["O", 0.0141, 0.4782, 0.6208], ["O", 0.2129, 0.2394, 0.9214], ["O", 0.182, 0.4437, 0.71], ["O", 0.3371, 0.6963, 0.5514], ["O", 0.6437, 0.0957, 0.8869], ["O", 0.0765, 0.441, 0.4817], ["O", 0.2748, 0.8922, 0.6585], ["Si", 0.6309, 0.5601, 0.8199], ["O", 0.5438, 0.0852, 0.8174], ["O", 0.6965, 0.9238, 0.5506], ["Si", 0.3868, 0.8169, 0.6686], ["Si", 0.4722, 0.4073, 0.915], ["O", 0.432, 0.5416, 0.5947], ["Si", 0.3814, 0.8721, 0.882], ["O", 0.6399, 0.9925, 0.9535], ["O", 0.4232, 0.7472, 0.8952], ["O", 0.0862, 0.1563, 0.977], ["O", 0.2115, 0.909, 0.9603], ["O", 0.0556, 0.6808, 0.9758], ["Si", 0.0998, 0.1618, 0.9296], ["O", 0.5339, 0.5036, 0.7915], ["O", 0.3705, 0.4955, 0.6709], ["O", 0.5379, 0.7426, 0.4616], ["O", 0.3752, 0.494, 0.5205], ["O", 0.0617, 0.2805, 0.5366], ["Si", 0.2527, 0.038, 0.5517], ["O", 0.4352, 0.9478, 0.4523], ["O", 0.9045, 0.6532, 0.7608], ["O", 0.4415, 0.7094, 0.7786], ["Si", 0.3737, 0.3773, 0.4962], ["O", 0.209, 0.4816, 0.9334], ["Si", 0.7625, 0.9788, 0.5877], ["O", 0.246, 0.839, 0.7739], ["O", 0.3955, 0.2439, 0.6477], ["O", 0.0222, 0.1321, 0.5955], ["O", 0.5512, 0.6207, 0.8512], ["O", 0.693, 0.4574, 0.5922], ["O", 0.9892, 0.445, 0.753], ["O", 0.284, 0.914, 0.5349], ["Si", 0.6957, 0.4291, 0.6382], ["O", 0.9029, 0.1369, 0.5307], ["O", 0.695, 0.9384, 0.6266], ["O", 0.1312, 0.7512, 0.5218], ["O", 0.767, 0.4957, 0.7319], ["O", 0.7183, 0.2969, 0.5312], ["O", 0.2023, 0.6322, 0.867], ["O", 0.5711, 0.1066, 0.6469], ["O", 0.4444, 0.3496, 0.9562], ["O", 0.0178, 0.588, 0.9081], ["Si", 0.1427, 0.4581, 0.6016], ["Si", 0.5235, 0.6551, 0.8949], ["Si", 0.4421, 0.8354, 0.4777], ["O", 0.5775, 0.3587, 0.8899], ["O", 0.8541, 0.712, 0.9374], ["Si", 0.4297, 0.0081, 0.8068], ["O", 0.8185, 0.1292, 0.934], ["O", 0.5204, 0.2311, 0.5837], ["O", 0.6418, 0.7036, 0.912], ["O", 0.997, 0.2365, 0.9118], ["Si", 0.8704, 0.2578, 0.9283], ["O", 0.664, 0.71, 0.9858], ["O", 0.0057, 0.3384, 0.6861], ["Si", 0.4659, 0.5863, 0.7599], ["O", 0.1877, 0.3371, 0.6119], ["O", 0.5482, 0.5799, 0.7227], ["Si", 0.5629, 0.9768, 0.6312], ["O", 0.0897, 0.6593, 0.4524], ["O", 0.5689, 0.5222, 0.4629], ["O", 0.9388, 0.551, 0.6888], ["O", 0.3612, 0.3747, 0.8872], ["O", 0.7928, 0.8505, 0.7777], ["Si", 0.839, 0.5915, 0.4951], ["O", 0.9745, 0.9365, 0.8111], ["O", 0.9283, 0.692, 0.5043], ["O", 0.1404, 0.4777, 0.5541], ["O", 0.3672, 0.3211, 0.725], ["O", 0.6906, 0.2444, 0.8356], ["O", 0.8984, 0.8661, 0.9942], ["Si", 0.1515, 0.9093, 0.9191], ["O", 0.5543, 0.085, 0.5266], ["Si", 0.1393, 0.5429, 0.8919], ["O", 0.2429, 0.8801, 0.8847], ["Si", 0.5163, 0.2301, 0.6312], ["Ba", 0.1196, 0.0478, 0.7692], ["O", 0.906, 0.0803, 0.6583], ["O", 0.1412, 0.4116, 0.8737], ["O", 0.2447, 0.0251, 0.599], ["Si", 0.2374, 0.7886, 0.5477], ["O", 0.505, 0.9656, 0.5883], ["O", 0.8777, 0.5178, 0.4588], ["Si", 0.1304, 0.3858, 0.5192], ["Si", 0.5628, 0.9585, 0.5448], ["Ba", 0.2057, 0.1948, 0.6589], ["O", 0.8891, 0.3161, 0.9719], ["O", 0.381, 0.7881, 0.7137], ["Si", 0.8056, 0.2078, 0.5541], ["Si", 0.9022, 0.5365, 0.7341], ["O", 0.763, 0.0269, 0.8248], ["O", 0.4441, 0.096, 0.9667], ["O", 0.1285, 0.0678, 0.5342], ["O", 0.8105, 0.5133, 0.5323], ["O", 0.7472, 0.1173, 0.5832], ["Si", 0.5874, 0.6364, 0.4866], ["Si", 0.663, 0.1076, 0.84], ["O", 0.1196, 0.2537, 0.7476], ["O", 0.4172, 0.9064, 0.8389], ["Si", 0.2345, 0.3643, 0.9048]]}, "structure_after_r2scan": {"lattice_angstrom": [[11.771, 0.0, 0.0], [0.0, 11.771, 0.0], [0.0, 0.0, 34.431]], "sites_fractional": [["Al", 0.0614, 0.9794, 0.4376], ["In", 0.2236, 0.2327, 0.4262], ["Al", 0.0274, 0.5121, 0.4444], ["In", 0.2457, 0.7274, 0.4244], ["Al", 0.5195, 0.0252, 0.4236], ["In", 0.7329, 0.2141, 0.4171], ["Al", 0.4804, 0.4614, 0.4264], ["In", 0.7422, 0.7426, 0.4174], ["As", 0.1027, 0.3817, 0.3886], ["As", 0.3856, 0.1376, 0.3844], ["As", 0.1284, 0.8682, 0.3821], ["As", 0.39, 0.6099, 0.3845], ["As", 0.6176, 0.3706, 0.3825], ["As", 0.9072, 0.1101, 0.3901], ["As", 0.6111, 0.8784, 0.3804], ["As", 0.9004, 0.625, 0.3851], ["Al", 0.9984, 0.249, 0.3442], ["In", 0.2568, 0.0051, 0.3422], ["Al", 0.0007, 0.7533, 0.341], ["In", 0.2442, 0.4929, 0.3427], ["Al", 0.4997, 0.2513, 0.3403], ["In", 0.76, 0.0051, 0.3427], ["Al", 0.4967, 0.7448, 0.3413], ["In", 0.7552, 0.5058, 0.3427], ["As", 0.1142, 0.125, 0.2991], ["As", 0.3858, 0.375, 0.2991], ["As", 0.1142, 0.625, 0.2991], ["As", 0.3858, 0.875, 0.2991], ["As", 0.6142, 0.125, 0.2991], ["As", 0.8858, 0.375, 0.2991], ["As", 0.6142, 0.625, 0.2991], ["As", 0.8858, 0.875, 0.2991], ["Al", 0.0, 0.0, 0.2564], ["In", 0.25, 0.25, 0.2564], ["Al", 0.0, 0.5, 0.2564], ["In", 0.25, 0.75, 0.2564], ["Al", 0.5, 0.0, 0.2564], ["In", 0.75, 0.25, 0.2564], ["Al", 0.5, 0.5, 0.2564], ["In", 0.75, 0.75, 0.2564], ["As", 0.1142, 0.375, 0.2137], ["As", 0.3858, 0.125, 0.2137], ["As", 0.1142, 0.875, 0.2137], ["As", 0.3858, 0.625, 0.2137], ["As", 0.6142, 0.375, 0.2137], ["As", 0.8858, 0.125, 0.2137], ["As", 0.6142, 0.875, 0.2137], ["As", 0.8858, 0.625, 0.2137], ["Al", 0.0, 0.25, 0.1709], ["In", 0.25, 0.0, 0.1709], ["Al", 0.0, 0.75, 0.1709], ["In", 0.25, 0.5, 0.1709], ["Al", 0.5, 0.25, 0.1709], ["In", 0.75, 0.0, 0.1709], ["Al", 0.5, 0.75, 0.1709], ["In", 0.75, 0.5, 0.1709], ["As", 0.1142, 0.125, 0.1282], ["As", 0.3858, 0.375, 0.1282], ["As", 0.1142, 0.625, 0.1282], ["As", 0.3858, 0.875, 0.1282], ["As", 0.6142, 0.125, 0.1282], ["As", 0.8858, 0.375, 0.1282], ["As", 0.6142, 0.625, 0.1282], ["As", 0.8858, 0.875, 0.1282], ["Al", 0.9993, 0.0009, 0.0872], ["In", 0.2469, 0.254, 0.0847], ["Al", 0.9994, 0.5002, 0.0859], ["In", 0.2585, 0.7442, 0.0851], ["Al", 0.4889, 0.0119, 0.0863], ["In", 0.743, 0.2547, 0.0848], ["Al", 0.5031, 0.4932, 0.082], ["In", 0.7546, 0.7431, 0.0875], ["As", 0.1071, 0.3788, 0.0382], ["As", 0.3824, 0.1384, 0.0401], ["As", 0.1151, 0.8738, 0.0487], ["As", 0.3952, 0.6275, 0.0353], ["As", 0.6003, 0.3554, 0.0368], ["As", 0.8822, 0.1244, 0.0448], ["As", 0.6159, 0.8827, 0.0525], ["As", 0.8809, 0.6132, 0.0438], ["Al", 0.9889, 0.2415, 0.9998], ["In", 0.2351, 0.0071, 0.0046], ["Al", 0.9823, 0.7668, 0.0089], ["In", 0.2316, 0.5184, 0.9948], ["Al", 0.4981, 0.2208, 0.9763], ["In", 0.7687, 0.9663, 0.0072], ["Al", 0.543, 0.7595, 0.0028], ["In", 0.758, 0.468, 0.0012], ["O", 0.0771, 0.9481, 0.6387], ["Si", 0.8493, 0.9667, 0.7892], ["O", 0.478, 0.5372, 0.9166], ["O", 0.7128, 0.4571, 0.8357], ["Si", 0.9867, 0.7037, 0.93], ["O", 0.6574, 0.5405, 0.66], ["Si", 0.033, 0.1528, 0.5481], ["O", 0.6303, 0.2074, 0.9533], ["O", 0.137, 0.0977, 0.4473], ["O", 0.2169, 0.5615, 0.6184], ["O", 0.3781, 0.3783, 0.4506], ["O", 0.5015, 0.8832, 0.6611], ["Si", 0.774, 0.7198, 0.7605], ["Si", 0.4792, 0.1771, 0.5423], ["O", 0.7955, 0.3232, 0.8933], ["O", 0.4979, 0.8599, 0.5202], ["O", 0.4687, 0.8554, 0.9748], ["O", 0.4739, 0.2823, 0.5122], ["Si", 0.6797, 0.1048, 0.9279], ["Si", 0.6675, 0.5781, 0.7052], ["O", 0.8156, 0.3931, 0.6491], ["Si", 0.1967, 0.9084, 0.6207], ["Ba", 0.7894, 0.1748, 0.7003], ["Si", 0.7664, 0.3959, 0.5565], ["Si", 0.3476, 0.5659, 0.6324], ["Ba", 0.0968, 0.7508, 0.8183], ["Si", 0.496, 0.9661, 0.9497], ["Ba", 0.3911, 0.2932, 0.794], ["O", 0.7163, 0.7035, 0.7173], ["O", 0.353, 0.1217, 0.5426], ["O", 0.3428, 0.5193, 0.7483], ["O", 0.6293, 0.1018, 0.441], ["Si", 0.6947, 0.3437, 0.862], ["Si", 0.0672, 0.3605, 0.7232], ["O", 0.1883, 0.8026, 0.5917], ["O", 0.1043, 0.0359, 0.9059], ["Si", 0.313, 0.4334, 0.7111], ["Si", 0.0428, 0.7426, 0.4866], ["O", 0.7382, 0.5246, 0.946], ["O", 0.2526, 0.3136, 0.5083], ["Si", 0.3682, 0.8135, 0.7583], ["O", 0.3224, 0.0895, 0.8006], ["O", 0.5454, 0.6217, 0.5319], ["O", 0.8578, 0.3095, 0.5776], ["O", 0.7251, 0.6503, 0.482], ["O", 0.8693, 0.057, 0.7553], ["O", 0.046, 0.8154, 0.9095], ["O", 0.3251, 0.7621, 0.476], ["Si", 0.4225, 0.5828, 0.5507], ["O", 0.0232, 0.8682, 0.4686], ["Si", 0.9428, 0.4431, 0.6558], ["O", 0.4471, 0.9515, 0.9065], ["Si", 0.7256, 0.6607, 0.944], ["O", 0.6112, 0.3149, 0.6474], ["Si", 0.9721, 0.0249, 0.6221], ["O", 0.7028, 0.6478, 0.793], ["O", 0.3862, 0.6949, 0.6429], ["O", 0.4458, 0.9286, 0.7642], ["O", 0.898, 0.9421, 0.5929], ["O", 0.0089, 0.481, 0.6176], ["O", 0.2108, 0.2361, 0.9175], ["O", 0.1737, 0.4398, 0.7098], ["O", 0.3372, 0.6898, 0.5512], ["O", 0.6396, 0.092, 0.8833], ["O", 0.0961, 0.4335, 0.4792], ["O", 0.2788, 0.8878, 0.6573], ["Si", 0.6317, 0.5551, 0.8172], ["O", 0.5402, 0.0815, 0.8134], ["O", 0.6994, 0.9123, 0.5511], ["Si", 0.3874, 0.809, 0.6682], ["Si", 0.4701, 0.4005, 0.9111], ["O", 0.4294, 0.5334, 0.5949], ["Si", 0.3796, 0.8652, 0.8788], ["O", 0.6399, 0.985, 0.9494], ["O", 0.4178, 0.7381, 0.8902], ["O", 0.0836, 0.1533, 0.973], ["O", 0.2118, 0.9086, 0.9566], ["O", 0.0469, 0.6849, 0.9721], ["Si", 0.0973, 0.1588, 0.9258], ["O", 0.5315, 0.499, 0.7899], ["O", 0.3627, 0.487, 0.6707], ["O", 0.5411, 0.7369, 0.4625], ["O", 0.3789, 0.4882, 0.5202], ["O", 0.0543, 0.281, 0.5355], ["Si", 0.2543, 0.0324, 0.5506], ["O", 0.4371, 0.9402, 0.4519], ["O", 0.8968, 0.6499, 0.7566], ["O", 0.4354, 0.7033, 0.778], ["Si", 0.375, 0.3677, 0.4981], ["O", 0.2098, 0.477, 0.9311], ["Si", 0.7653, 0.9692, 0.5879], ["O", 0.2413, 0.8346, 0.7728], ["O", 0.3951, 0.232, 0.6471], ["O", 0.0248, 0.127, 0.5946], ["O", 0.559, 0.615, 0.8501], ["O", 0.6824, 0.4468, 0.5895], ["O", 0.9764, 0.4376, 0.7493], ["O", 0.2795, 0.907, 0.5338], ["Si", 0.6868, 0.4246, 0.6359], ["O", 0.9048, 0.1302, 0.5303], ["O", 0.6986, 0.9292, 0.6269], ["O", 0.1302, 0.7414, 0.5222], ["O", 0.7586, 0.492, 0.7277], ["O", 0.7201, 0.2865, 0.5295], ["O", 0.2048, 0.6272, 0.8648], ["O", 0.5733, 0.0976, 0.6472], ["O", 0.4426, 0.3403, 0.952], ["O", 0.0166, 0.589, 0.9046], ["Si", 0.1391, 0.458, 0.6005], ["Si", 0.5207, 0.6495, 0.8929], ["Si", 0.4437, 0.829, 0.4779], ["O", 0.5745, 0.3549, 0.8848], ["O", 0.8493, 0.7138, 0.9314], ["Si", 0.4261, 0.0027, 0.8038], ["O", 0.8164, 0.1231, 0.9299], ["O", 0.5237, 0.2214, 0.5838], ["O", 0.6321, 0.7044, 0.9125], ["O", 0.9943, 0.2306, 0.9069], ["Si", 0.8688, 0.252, 0.9247], ["O", 0.6694, 0.7023, 0.9852], ["O", 0.999, 0.3393, 0.6814], ["Si", 0.4602, 0.581, 0.759], ["O", 0.1825, 0.3368, 0.6113], ["O", 0.5401, 0.576, 0.7211], ["Si", 0.5667, 0.9674, 0.6319], ["O", 0.0906, 0.6542, 0.4521], ["O", 0.5615, 0.5146, 0.4635], ["O", 0.9329, 0.5517, 0.6857], ["O", 0.3585, 0.3703, 0.8833], ["O", 0.7863, 0.8485, 0.7727], ["Si", 0.8413, 0.5806, 0.495], ["O", 0.968, 0.9273, 0.8083], ["O", 0.9273, 0.685, 0.5033], ["O", 0.1389, 0.4772, 0.5531], ["O", 0.3554, 0.3123, 0.7246], ["O", 0.6865, 0.2388, 0.8311], ["O", 0.8951, 0.8677, 0.9902], ["Si", 0.1504, 0.9074, 0.9156], ["O", 0.5618, 0.0763, 0.5267], ["Si", 0.1388, 0.5414, 0.8903], ["O", 0.2416, 0.8765, 0.8812], ["Si", 0.5169, 0.2193, 0.6313], ["Ba", 0.1143, 0.0445, 0.7687], ["O", 0.9078, 0.078, 0.6574], ["O", 0.1377, 0.4106, 0.8713], ["O", 0.2452, 0.0199, 0.5978], ["Si", 0.2365, 0.7814, 0.5476], ["O", 0.5089, 0.9573, 0.5889], ["O", 0.886, 0.504, 0.4603], ["Si", 0.1345, 0.3809, 0.5195], ["Si", 0.5662, 0.9499, 0.5455], ["Ba", 0.2017, 0.1921, 0.6584], ["O", 0.8887, 0.3089, 0.9679], ["O", 0.3757, 0.778, 0.7129], ["Si", 0.8059, 0.1986, 0.5537], ["Si", 0.8935, 0.5331, 0.7306], ["O", 0.7576, 0.02, 0.8216], ["O", 0.4437, 0.0849, 0.964], ["O", 0.1334, 0.0715, 0.5325], ["O", 0.8111, 0.5039, 0.5325], ["O", 0.748, 0.1073, 0.5825], ["Si", 0.5872, 0.6278, 0.487], ["Si", 0.6592, 0.1022, 0.8366], ["O", 0.1006, 0.2422, 0.7409], ["O", 0.4159, 0.9017, 0.8358], ["Si", 0.232, 0.3619, 0.9016]]}, "definitions": "The barrier for holes is the channel's valence edge less the insulator's, and that for electrons is the insulator's conduction edge less the channel's. By our own rule, the glass's valence edge passes over one filled level for every 20 anions, which in oxides usually puts it 0.2 to 0.7 eV under the highest, and with nitrogen can put it further. Its conduction edge passes over up to as many empty levels that are spread over fewer than ten atoms.", "run_times": ["r²SCAN and HSE06 on the channel's crystal in our DFT code (8 atoms): 322 s on 16 vCPUs (Intel Xeon).", "melt, quench and vibrations of the glass with PET-MAD, 6 runs (113 atoms): 2,093 to 2,197 s each on 4 vCPUs (AMD EPYC).", "r²SCAN relaxation of the glass in our DFT code, 6 runs (113 atoms): 228 to 357 s each on 16 vCPUs (AMD EPYC, Intel Xeon).", "levels of the glass in our DFT code, once with HSE06 and twice with dielectric-dependent PBE0, 6 runs (113 atoms): 229 to 503 s each on 16 vCPUs (AMD EPYC, Intel Xeon).", "melt and quench of the insulator on the channel with PET-MAD, 10 runs (254 atoms): 744 to 1,403 s each on 16 vCPUs (AMD EPYC, Intel Xeon).", "r²SCAN relaxation of the stack in our DFT code, 10 runs (254 atoms): 277 to 635 s each on 16 vCPUs (AMD EPYC, Intel Xeon)."]}